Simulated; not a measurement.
{"material": "GaN with Mg on 12.5% of the cation sites and Ti on 12.5% of the cation sites, stress-free", "series": ["GaN with n Mg on cation sites and n Ti on cation sites, in a cell of 48 formula units, stress-free: the number n changes", "GaN with 6 X on cation sites and 6 Ti on cation sites, in a cell of 48 formula units, stress-free: the element X changes", "GaN with 6 Mg on cation sites and 6 X on cation sites, in a cell of 48 formula units, stress-free: the element X changes"], "method": "Plane-wave PAW DFT in our DFT code, with static nuclei, in a neutral periodic cell of 48 formula units, Ga36Mg6Ti6N48. Structures were searched with the learned potential PET-MAD, which also proposed the steps, and relaxed on r²SCAN+rVV10's forces at the k-point (¼, ¼, ¼). Values in r²SCAN, PBEsol and LDA are each relaxed again in that functional, on its own lattice, and HSE06's are single points on the r²SCAN+rVV10 structures. Energies, gaps and charges are taken on four k-points that include Γ, after a search for lower electronic states, which also tries spin in the main method, and in the others if the gap is narrow. A gap is between the last filled and the first empty level there, a defect's included. The smooth cutoff is centred at 570 eV, or 510 eV in HSE06. The cell's size and c/a are free, and it keeps its hexagonal or cubic shape. The cations are in one fixed quasi-random arrangement. Coordinations are Hoppe's effective ones, with their weighted bond lengths. The layered structure is the wurtzite's own cell, relaxed with each column's mean buckling held at zero, so it needn't be a minimum. Rock salt and zinc blende have a quasi-random arrangement of their own. Two cells' levels are lined up by the mean electrostatic potential at their N atoms. There is no vibrational, surface or interface energy.", "known_errors": ["The checks against measurements give mean differences, for r²SCAN+rVV10 unless another method is named. Our marks were set beforehand. A value's is in brackets, and changes between compositions or stresses have to be within 50% of their size, with 80% going the right way.", "The lattice constant a, against AlScN and GaScN films: 0.8% off on 13 values (mark 1%); the changes are 31% off; 9 of 9 go the right way. This met our marks.", "The ratio c/a, against AlScN, AlBN, GaScN and ZnMgO films: 0.9% off on 20 values (mark 1.5%); the changes are 33% off; 12 of 12 go the right way. This met our marks.", "The HSE06 gap, against AlScN, AlBN, AlYN and ZnMgO films: 12% off on 13 values (mark 10%); the changes are 39% off; 7 of 8 go the right way. This missed our marks.", "The dopant's share past which rock salt is lower than wurtzite, against where it first appears in films: 33% off on 4 values (mark 25%). This missed our marks. It's 49% against 35 to 40% in AlScN, 37% against 58% in ZnMgO, and 19% against 30% in AlCrN.", "Other dopants weren't checked, nor the effects of vacancies or strain.", "VASP's r²SCAN+rVV10 differs by 1% on 7 energies (of 339 meV per formula unit on average).", "In undoped crystals, on 33 energies (of 350 meV per formula unit on average), the differences from the RPA are 3% for r²SCAN+rVV10, 5% for r²SCAN, 9% for PBEsol, 6% for LDA and 4% for HSE06.", "A doped cell's stress-free phases are searched twice, the second time harder. So a lower form may remain.", "Another quasi-random arrangement of the dopants changed 36 energies between phases by 5% on average, and 27 meV per formula unit at most."], "energy_over_the_wurtzite_phase_meV_per_formula_unit": {"layered hexagonal (held flat)": {"r²SCAN+rVV10": 292.0, "r²SCAN": 301.9, "PBEsol": 274.0, "LDA": 279.5, "HSE06": 300.4, "methods_agree_on_the_sign": "yes"}, "rock salt": {"r²SCAN+rVV10": 529.8, "r²SCAN": 584.4, "PBEsol": 502.5, "LDA": 502.0, "HSE06": 592.7, "methods_agree_on_the_sign": "yes"}, "zinc blende": {"r²SCAN+rVV10": 3.0, "r²SCAN": 3.4, "PBEsol": 0.7, "LDA": -0.9, "HSE06": 7.1, "methods_agree_on_the_sign": "too close to tell"}}, "lowest_of_these": {"r²SCAN+rVV10": "wurtzite", "r²SCAN": "wurtzite", "PBEsol": "wurtzite or zinc blende (within 2 meV)", "LDA": "zinc blende or wurtzite (within 2 meV)", "HSE06": "wurtzite"}, "changes": {"from": "GaN, stress-free", "the layered hexagonal (held flat) phase's energy over the wurtzite phase's, in meV per formula unit": {"r²SCAN+rVV10": -198.2, "r²SCAN": -193.5, "PBEsol": -194.1, "LDA": -207.5, "HSE06": -189.3, "methods_agree_on_the_sign": "yes"}, "the rock salt phase's energy over the wurtzite phase's, in meV per formula unit": {"r²SCAN+rVV10": -361.5, "r²SCAN": -362.7, "PBEsol": -358.0, "LDA": -378.6, "HSE06": -362.4, "methods_agree_on_the_sign": "yes"}, "the zinc blende phase's energy over the wurtzite phase's, in meV per formula unit": {"r²SCAN+rVV10": -10.7, "r²SCAN": -10.6, "PBEsol": -10.9, "LDA": -11.7, "HSE06": -11.8, "methods_agree_on_the_sign": "yes"}, "the wurtzite phase's gap, in eV": {"r²SCAN+rVV10": -0.56, "r²SCAN": -0.54, "PBEsol": -0.36, "LDA": -0.65, "HSE06": -0.57, "methods_agree_on_the_sign": "yes"}, "the wurtzite phase's last filled and first empty levels, in eV": {"HSE06": [0.15, -0.42]}}, "phases": {"wurtzite": {"search": "PET-MAD relaxed 51 starts, of which 51 kept this phase, and r²SCAN+rVV10 refined 2.", "r²SCAN+rVV10": {"a_A": 3.218, "c_A": 5.171, "c_over_a": 1.607, "mean_u": 0.3802, "least_and_most_buckling_of_a_column_A": [0.53, 0.68], "volume_per_cation_site_A3": 23.19, "by_element": {"Ga": {"coordination": 3.9, "bond_A": 1.946, "bader_charge_e": 1.66}, "Ti": {"coordination": 3.9, "bond_A": 1.926, "bader_charge_e": 2.04}, "Mg": {"coordination": 4.0, "bond_A": 2.048, "bader_charge_e": 1.7}, "N": {"coordination": 3.9, "bond_A": 1.953, "bader_charge_e": -1.71}}}, "r²SCAN": {"a_A": 3.225, "c_A": 5.183}, "PBEsol": {"a_A": 3.223, "c_A": 5.179}, "LDA": {"a_A": 3.193, "c_A": 5.132}, "gap_eV": {"r²SCAN+rVV10": 1.81, "r²SCAN": 1.82, "PBEsol": 1.53, "LDA": 1.48, "HSE06": 2.69}}, "layered hexagonal (held flat)": {"r²SCAN+rVV10": {"a_A": 3.358, "c_A": 4.561, "c_over_a": 1.358, "mean_u": 0.5, "least_and_most_buckling_of_a_column_A": [0.0, 0.0], "volume_per_cation_site_A3": 22.27, "by_element": {"Ga": {"coordination": 3.8, "bond_A": 1.966, "bader_charge_e": 1.7}, "Ti": {"coordination": 4.2, "bond_A": 1.972, "bader_charge_e": 2.06}, "Mg": {"coordination": 4.4, "bond_A": 2.087, "bader_charge_e": 1.71}, "N": {"coordination": 3.9, "bond_A": 1.979, "bader_charge_e": -1.74}}}, "r²SCAN": {"a_A": 3.36, "c_A": 4.591}, "PBEsol": {"a_A": 3.363, "c_A": 4.574}, "LDA": {"a_A": 3.334, "c_A": 4.525}, "gap_eV": {"r²SCAN+rVV10": 1.7, "r²SCAN": 1.69, "PBEsol": 1.42, "LDA": 1.4, "HSE06": 2.59}, "last_filled_and_first_empty_levels'_shifts_from_the_wurtzite_phase_eV": {"HSE06": [0.37, 0.27]}}, "rock salt": {"search": "PET-MAD relaxed 51 starts, of which 51 kept this phase, and r²SCAN+rVV10 refined 2.", "r²SCAN+rVV10": {"a_A": 4.23, "volume_per_cation_site_A3": 18.92, "by_element": {"Ga": {"coordination": 5.9, "bond_A": 2.106, "bader_charge_e": 1.75}, "Ti": {"coordination": 5.7, "bond_A": 2.073, "bader_charge_e": 2.1}, "Mg": {"coordination": 6.0, "bond_A": 2.172, "bader_charge_e": 1.72}, "N": {"coordination": 5.9, "bond_A": 2.109, "bader_charge_e": -1.79}}}, "r²SCAN": {"a_A": 4.239}, "PBEsol": {"a_A": 4.238}, "LDA": {"a_A": 4.199}, "gap_eV": {"r²SCAN+rVV10": 1.88, "r²SCAN": 1.9, "PBEsol": 1.52, "LDA": 1.56, "HSE06": 2.72}, "last_filled_and_first_empty_levels'_shifts_from_the_wurtzite_phase_eV": {"HSE06": [-0.08, -0.05]}}, "zinc blende": {"search": "PET-MAD relaxed 51 starts, of which 51 kept this phase, and r²SCAN+rVV10 refined 2.", "r²SCAN+rVV10": {"a_A": 4.526, "volume_per_cation_site_A3": 23.18, "by_element": {"Ga": {"coordination": 4.0, "bond_A": 1.948, "bader_charge_e": 1.64}, "Ti": {"coordination": 3.9, "bond_A": 1.92, "bader_charge_e": 2.03}, "Mg": {"coordination": 4.0, "bond_A": 2.047, "bader_charge_e": 1.69}, "N": {"coordination": 3.9, "bond_A": 1.954, "bader_charge_e": -1.7}}}, "r²SCAN": {"a_A": 4.535}, "PBEsol": {"a_A": 4.532}, "LDA": {"a_A": 4.491}, "gap_eV": {"r²SCAN+rVV10": 2.31, "r²SCAN": 2.32, "PBEsol": 1.92, "LDA": 1.97, "HSE06": 3.18}, "last_filled_and_first_empty_levels'_shifts_from_the_wurtzite_phase_eV": {"HSE06": [-0.24, 0.25]}}}, "r²SCAN+rVV10_structure_of_the_wurtzite_phase": {"cell_A": [[9.655, 0.0, 0.0], [0.0, 11.149, 0.0], [0.0, 0.0, 10.342]], "fractional_positions": {"Ga": "0.9975 0.9988 0.9993; 0.1668 0.2502 0.9996; 0.0025 0.1645 0.2520; 0.1645 0.4120 0.2523; 0.0007 0.9988 0.5028; 0.1669 0.2471 0.5045; 0.0007 0.1668 0.7496; 0.1636 0.4142 0.7473; 0.9999 0.4985 0.9970; 0.9981 0.6673 0.2543; 0.1669 0.9229 0.2545; 0.9988 0.5007 0.5046; 0.1603 0.7547 0.5046; 0.9977 0.6673 0.7473; 0.1676 0.9163 0.7477; 0.3321 0.1655 0.2529; 0.4996 0.4122 0.2538; 0.5005 0.2457 0.5065; 0.3309 0.4985 0.0004; 0.5027 0.7519 0.9929; 0.5012 0.9253 0.2538; 0.5047 0.7557 0.5029; 0.4986 0.9142 0.7514; 0.8344 0.2485 0.9966; 0.6662 0.1629 0.2529; 0.6669 0.9986 0.5032; 0.8338 0.2448 0.5034; 0.6654 0.1664 0.7472; 0.8328 0.4154 0.7490; 0.6677 0.4998 0.9948; 0.8323 0.7537 0.9961; 0.8323 0.9224 0.2534; 0.6693 0.4996 0.5046; 0.8358 0.7534 0.5026; 0.6695 0.6678 0.7477; 0.8347 0.9180 0.7512", "Ti": "0.1638 0.7500 0.9963; 0.5002 0.2528 0.9972; 0.3327 0.6680 0.2449; 0.3311 0.4991 0.4973; 0.8348 0.4142 0.2490; 0.6687 0.6681 0.2484", "Mg": "0.3357 0.9994 0.9944; 0.3337 0.0000 0.5020; 0.3346 0.1645 0.7477; 0.5010 0.4163 0.7452; 0.3335 0.6686 0.7470; 0.6665 0.9988 0.9958", "N": "0.9994 0.0007 0.1889; 0.1647 0.2505 0.1896; 0.9999 0.1659 0.4391; 0.1631 0.4181 0.4395; 0.9998 0.0017 0.6905; 0.1582 0.2531 0.6888; 0.0008 0.1664 0.9407; 0.1653 0.4181 0.9398; 0.9988 0.4996 0.1905; 0.1645 0.7490 0.1893; 0.9980 0.6643 0.4398; 0.1575 0.9125 0.4375; 0.9978 0.5004 0.6911; 0.1571 0.7509 0.6893; 0.9978 0.6641 0.9414; 0.1573 0.9078 0.9414; 0.3327 0.0002 0.1962; 0.5020 0.2504 0.1899; 0.3330 0.1772 0.4378; 0.5029 0.4192 0.4411; 0.3324 0.9906 0.6976; 0.5082 0.2469 0.6871; 0.3372 0.1794 0.9488; 0.4987 0.4211 0.9496; 0.3322 0.4996 0.1963; 0.5015 0.7478 0.1924; 0.3322 0.6684 0.4321; 0.5090 0.9131 0.4377; 0.3230 0.4968 0.6735; 0.5097 0.7486 0.6854; 0.3304 0.6658 0.9539; 0.5020 0.9074 0.9362; 0.6684 0.0010 0.1942; 0.8343 0.2516 0.1906; 0.6683 0.1666 0.4395; 0.8348 0.4145 0.4343; 0.6694 0.9993 0.6912; 0.8347 0.2502 0.6902; 0.6664 0.1765 0.9380; 0.8344 0.4163 0.9415; 0.6684 0.4999 0.1922; 0.8330 0.7504 0.1906; 0.6708 0.6649 0.4321; 0.8345 0.9167 0.4410; 0.6767 0.5047 0.6877; 0.8343 0.7514 0.6893; 0.6693 0.6643 0.9415; 0.8407 0.9133 0.9374"}}, "run_times": ["one phase's search with PET-MAD, and its r²SCAN+rVV10 relaxations in our DFT code, 6 runs (96 atoms): 116 to 230 s each on 8 vCPUs (AMD EPYC).", "one route's r²SCAN+rVV10 relaxations and elastic bands in our DFT code, with starts and steps from PET-MAD (96 atoms): 426 s on 8 vCPUs (AMD EPYC).", "r²SCAN+rVV10 single points in our DFT code, with a search for lower electronic states and Bader charges (96 atoms): 1,161 s on 16 vCPUs (Intel Xeon).", "the phases, bands and saddle relaxed again in r²SCAN, in our DFT code, with steps from PET-MAD (96 atoms): 508 s on 8 vCPUs (AMD EPYC).", "r²SCAN single points in our DFT code, with a search for lower electronic states (96 atoms): 143 s on 16 vCPUs (AMD EPYC).", "the phases, bands and saddle relaxed again in PBEsol, in our DFT code, with steps from PET-MAD (96 atoms): 575 s on 8 vCPUs (AMD EPYC).", "PBEsol single points in our DFT code, with a search for lower electronic states (96 atoms): 61 s on 16 vCPUs (Intel Xeon).", "the phases, bands and saddle relaxed again in LDA, in our DFT code, with steps from PET-MAD (96 atoms): 420 s on 8 vCPUs (AMD EPYC).", "LDA single points in our DFT code, with a search for lower electronic states (96 atoms): 56 s on 16 vCPUs (AMD EPYC).", "HSE06 single points in our DFT code, with a search for lower electronic states (96 atoms): 2,618 s on 16 vCPUs (Intel Xeon Platinum 8488C)."]}